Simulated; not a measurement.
{"formula": "Zr2Co", "space_group": "I4/mcm", "property": "relaxed structure and ground state", "method": {"name": "BEEF-vdW", "program": "VASP 6.6.1", "in_general": "The crystal is relaxed with density functional theory in VASP, a plane-wave PAW code, using BEEF-vdW, a nonlocal van der Waals functional that was trained on molecules, solids and surfaces, with spin. DFT starts from a learned potential's guess (PET-MAD or PET-OMat) where that lies near the starting structure, and from the starting structure too where the guess goes far. A few collinear magnetic orders are tried wherever a moment survives, and the relaxation keeps the starting symmetry unless such an order lowers it. All this is at 0 K, for perfectly ordered crystals, without zero-point energy, spin–orbit coupling or a Hubbard U. VASP gives the energies, forces and stresses, and our own optimiser moves the atoms and the cell, with the stress corrected for the finite cutoff."}, "values": {"volume_Å3_per_atom": 18.54, "density_g_per_cm3": 7.21, "formation_energy_eV_per_atom": -0.245, "band_gap_eV": 0.0, "magnetic_order": "none"}, "structure": {"cell": {"a": 6.342, "c": 5.532}, "sites": [["Zr", "8h", 0.171, 0.671, 0], ["Co", "4a", 0, 0, 0.25]], "relaxed_in": "BEEF-vdW", "starting_structure": "a measured one from the Crystallography Open Database", "before_relaxation": {"space_group": "I4/mcm", "cell": {"a": 6.364, "c": 5.518}, "sites": [["Zr", "8h", 0.1704, 0.6704, 0], ["Co", "4a", 0, 0, 0.25]]}}, "measured": ["Measured at an unlisted temperature: a = 6.364 Å and c = 5.518 Å (Havinga et al., Journal of the Less-Common Metals 27, 169, 1972; COD 1524514). The relaxed volume is 0.4% smaller. In the measured cell, the relaxed fractional coordinates put every atom within 0.01 Å of its measured place."], "notes_on_the_results": {"notes": ["Relaxed Zr₂Co: space group I4/mcm, 6 atoms in the primitive cell, 18.54 Å³ per atom, 7.21 g/cm³", "Neighbours: Zr has 4 Co at 2.73 Å and 11 Zr at 3.07 to 3.51 Å. Co has 8 Zr at 2.73 Å and 2 Co at 2.77 Å.", "Formation energy: −0.245 eV per atom, from hcp Zr (space group P6_3/mmc) and ferromagnetic hcp Co (space group P6_3/mmc).", "Magnetism: no moments. No lower state came from starting with parallel or opposed spins.", "Band gap (BEEF-vdW): none, so it is a metal. The density of states at the Fermi level, averaged over about 0.1 eV, is 1.38 per eV per atom."]}, "run_times": {"this_calculation": ["VASP, BEEF-vdW single point, 9 runs: from 46 s (6 atoms, 45 k-points, spin-polarised, light settings) to 4.9 min (12 atoms, 108 k-points, spin-polarised, light settings) on 16 vCPUs, summing to 21 min.", "The learned potential PET-OMat, finite-difference Hessian to precondition DFT's relaxation, 2 runs (6 atoms): 5 to 6 s each on 4 vCPUs (AMD EPYC).", "VASP, BEEF-vdW relaxation, 2 runs (6 atoms): 2.4 min (192 k-points, 4 steps) and 4.0 min (8×8×8 k-mesh, 3 steps) on 16 vCPUs.", "VASP, BEEF-vdW single point with band energies (6 atoms, 360 k-points, bands at 106 k-points): 1.9 min on 16 vCPUs (AMD EPYC).", "Together these used 7.9 vCPU-hours."]}}